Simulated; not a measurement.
{"material": "amorphous Si₅₈La₂₅Al₁₇ oxynitride with 45% N", "nominal_atomic_percent": {"Al": 6.91, "La": 10.16, "N": 26.72, "O": 32.65, "Si": 23.57}, "how_its_cells_were_made": "The learned potential PET-MAD-S 1.6 cooled 6 melts of about 100 atoms (starting temperature 3800 to 4200 K) at 84 to 93 K/ps, with its pressure corrected to DFT's, to 45% of their starting temperature, and then to 300 K in a few ps. VASP, in r²SCAN+rVV10 without spin, then relaxed each glass's atoms and volume at 0 K. Springs kept the hot anions from pairing. So fast a quench leaves more disorder than a real glass has, and the composition may really crystallise or unmix.", "cell": "Number 2 of 6. One cell's values scatter about the glass's.", "atoms_in_the_cell": {"Al": 7, "La": 10, "N": 27, "O": 33, "Si": 24}, "structure": {"method": "A learned potential's quench, last relaxed in r²SCAN+rVV10 by our DFT code.", "cubic_cell_side_angstrom": 10.942, "positions_angstrom": {"Al": [[3.88, 8.78, 5.42], [1.93, 6.65, 8.5], [1.21, 2.33, 6.21], [4.61, 6.32, 1.35], [4.06, 4.44, 7.16], [6.67, 4.39, 5.81], [0.56, 2.08, 9.07]], "La": [[6.53, 4.78, 10.4], [6.87, 1.87, 7.89], [8.25, 2.98, 3.35], [1.67, 10.05, 8.24], [0.77, 0.41, 0.81], [1.72, 7.4, 2.76], [10.13, 6.06, 10.66], [8.9, 10.15, 9.34], [10.42, 4.95, 7.05], [7.35, 9.75, 4.36]], "N": [[8.54, 4.11, 0.71], [6.55, 6.75, 8.76], [0.01, 2.93, 10.66], [4.98, 0.46, 7.13], [3.58, 3.53, 3.02], [4.76, 1.56, 9.94], [0.83, 9.7, 3.52], [1.15, 5.72, 4.43], [4.97, 10.7, 1.26], [7.85, 5.83, 6.21], [2.62, 2.82, 0.38], [9.08, 9.48, 2.98], [2.06, 1.16, 3.36], [9.49, 5.09, 4.03], [4.38, 9.67, 9.44], [6.37, 6.11, 1.35], [0.29, 3.04, 4.83], [3.91, 8.0, 0.84], [10.25, 9.64, 7.37], [3.63, 9.35, 3.42], [0.56, 3.53, 2.42], [2.87, 10.35, 5.63], [3.06, 2.22, 5.7], [5.08, 8.61, 6.88], [9.32, 7.22, 8.22], [10.27, 1.09, 2.86], [3.77, 6.99, 8.92]], "O": [[0.41, 3.01, 7.63], [0.09, 0.42, 9.42], [8.22, 7.9, 1.05], [5.59, 3.54, 6.93], [7.73, 2.98, 5.51], [3.59, 4.78, 5.21], [0.92, 7.61, 7.27], [4.02, 6.16, 3.01], [2.26, 1.66, 8.8], [9.75, 7.53, 5.52], [5.97, 4.55, 4.16], [5.38, 2.44, 1.54], [7.74, 7.19, 3.71], [6.05, 8.58, 2.54], [10.02, 9.73, 0.43], [8.97, 0.98, 7.4], [4.96, 5.92, 6.78], [10.67, 7.53, 1.63], [2.68, 10.74, 10.91], [1.86, 8.25, 9.8], [4.33, 4.73, 0.64], [8.42, 4.8, 8.65], [6.99, 0.74, 2.95], [2.89, 7.4, 5.25], [1.24, 5.38, 0.77], [2.29, 5.39, 7.07], [0.61, 5.6, 9.04], [8.47, 1.73, 10.05], [0.62, 0.71, 6.44], [4.66, 1.18, 3.75], [9.46, 10.8, 5.06], [3.73, 3.85, 8.81], [6.84, 10.29, 8.41]], "Si": [[0.55, 2.1, 3.4], [4.42, 4.81, 3.81], [9.55, 8.7, 1.59], [10.26, 10.49, 3.6], [7.12, 7.32, 2.14], [3.41, 2.5, 9.64], [3.96, 3.32, 1.35], [10.27, 8.01, 7.06], [2.4, 5.91, 5.51], [3.33, 2.15, 3.96], [0.14, 4.51, 3.88], [5.53, 0.99, 2.32], [7.92, 6.28, 7.92], [5.14, 7.08, 7.87], [3.73, 0.75, 6.16], [4.57, 9.17, 1.97], [4.28, 0.08, 10.6], [8.72, 6.38, 4.82], [5.32, 9.93, 7.97], [9.24, 2.9, 10.82], [1.16, 3.78, 0.82], [3.53, 8.23, 10.07], [2.3, 10.41, 3.93], [10.04, 0.14, 6.57]]}}, "density": {"method": "The volume that VASP's r²SCAN+rVV10 gave after the learned potential's quench.", "known_error": "It was 4% from the measured density (root mean square) in 45 oxide glasses and dense films.", "g_per_cm3": 4.0}, "thermal_conductivity": {"method": "Calculated by the harmonic theory of Allen and Feldman, in r²SCAN+rVV10 without spin, by our plane-wave PAW DFT code. That relaxed the cell's atoms again at its volume, to 0.003 eV/Å, and found its force constants by perturbation theory, at 500 eV and Γ. They were interpolated to 4×4×4 wavevectors, with the long-ranged forces of the Born charges. A mode's diffusivity sums its couplings to the others by the heat flux, and we gave that sum's delta function a Gaussian's standard deviation of 1.4 meV, which is four spacings of the lower half of the modes. The modes have Bose–Einstein statistics, and the structure is frozen at every temperature. Anharmonicity, the long free paths of sound waves, any electrons' heat and a film's interfaces are left out.", "known_error": "It usually reads low, and it failed its check on films. For about 55 bulk oxide glasses at room temperature, it gave a median 0.8 of the measured value, and 0.65 to 1.1 for eight in ten. About a quarter of those were measured as diffusivities, which we multiplied by our own heat capacities. For 19 oxide and nitride films the median was 0.8 too, but that range was 0.5 to 1.6, and it predicted the changes between one laboratory's films no better than assuming none. In–Zn and In–Ga–Zn oxides read 0.45 to 0.75, and no oxide of Hf or Zr could be checked. Other temperatures are nearly unchecked, and the cold values can be much lower still, as Si₃N₄'s was at 100 K.", "at_300_k_w_per_m_k": 0.822, "along_x_y_and_z_at_300_k_w_per_m_k": [0.765, 0.871, 0.831], "by_temperature_w_per_m_k": {"100 K": 0.357, "150 K": 0.529, "200 K": 0.658, "250 K": 0.752, "300 K": 0.822, "400 K": 0.915, "500 K": 0.971, "600 K": 1.01}}, "dielectric_response": {"method": "Perturbation theory in r²SCAN+rVV10 by our DFT code, on a shifted 2×2×2 mesh, with the ions' part from the harmonic modes at Γ. One soft mode can dominate that part in a cell.", "known_error": "These weren't themselves checked against measurements. In 356 oxide cells both constants were a median 2% above those of a method in VASP, whose static constant erred by about 25% against measured oxides. That one was 1.6 to 1.8 times too high for five of nine films with much La or Zr, and only 0.4 to 0.6 of the four highest measured constants, those of Nb₂O₅, SrTa₂O₆, LaLuO₃ and a bismuth borate.", "electronic_dielectric_constant": 3.76, "static_dielectric_constant": 14.3, "mean_born_charges_e": {"Al": 2.83, "La": 4.03, "N": -2.4, "O": -2.13, "Si": 3.12}}, "run_times": ["r²SCAN+rVV10 relaxation, perturbation theory with a field and Allen–Feldman sums in our DFT code (101 atoms): 405 s on 16 vCPUs (AMD EPYC)."]}